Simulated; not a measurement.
{"property": "formation energy and charge levels of a defect in a 2D semiconductor or insulator", "host": "monolayer WS₂ (2H) under 2% biaxial tension", "formula": "WS2", "defect": "an adatom of Ni", "symbol": "Ni_ad", "series": ["Adatoms on monolayer WS₂ under 2% biaxial tension, with what is put in changing", "Ni_ad in monolayer WS₂, with the biaxial strain changing"], "method": "Plane-wave PAW DFT in our DFT code, on a free-standing monolayer that repeats only in its plane, with no symmetry and no vibrations. r²SCAN+rVV10 made 96 rough relaxations in a cell of 48 sites at one k-point, from different sites, remade bonds, random moves and net spins, and from the lowest neutral shapes among 120 relaxations in the learned potential PET-MAD and in another. r²SCAN+rVV10 relaxed the lowest few at each charge in the main cell of 108 sites at Γ, and HSE06, which has no dispersion here, relaxed the lowest few of those, and each charge's shape at the next. r²SCAN+rVV10 also tried HSE06's lowest. rev-vdW-DF2 relaxed only r²SCAN+rVV10's lowest, or failing that HSE06's. Each of these three functionals has its own lattice, which is strained and held. Forces were brought under 0.025 eV/Å. The charges from −2 to +2 were tried. The screened hybrid is a single point on HSE06's structure. It is r²SCAN with a share of exact exchange that follows the sheet's calculated screening, from 6% at short range to 100% at long range. Spin–orbit coupling is only in the values that name it, which are single points with any moment along the normal. Each listed charge's lowest state in the main cell was tested by our DFT code's search for lower electronic states. A charged cell is corrected to a lone defect by our own form of the dielectric-slab correction (after Komsa and others, Phys. Rev. X 4, 031044), with r²SCAN+rVV10's static polarisabilities and the far atoms' potentials.", "lab_check_and_known_error": "This kind missed its lab check for levels, sites and ionisation energies, and passed it for the type of doping. The levels were measured by tunnelling in Mo and W dichalcogenides on substrates, while these sheets are free, and are themselves uncertain by 0.1 to 0.35 eV. With spin–orbit shifts added, HSE06's one-electron levels missed 21 measured depths by 0.30 eV on average (14% of the gap, against a mark of 10%), mostly by being shallower, and ordered 87% of clearly different pairs rightly. Its charge transition levels missed 12 by 0.29 eV (15%), the screened hybrid's by 0.27 (14%), and both ordered only 55% rightly. HSE06 had the measured type of doping in 24 of 26 cases, and the site, shape or spin in 10 of 14, some of them measured on thicker crystals, and two hosts' ionisation energies missed by 3% on average. Before doubtful measurements were set aside those were 25 of 29, 10 of 15 and, for three hosts, 6%. No formation energy was checked against a measurement. In r²SCAN+rVV10, and mostly in Mo and W dichalcogenides, a cell about twice as large moved formation energies and levels by 0.02 eV on average (under 1% of the mean energy or gap), though a shallow carrier's can move by 0.2. In that functional VASP repeated 49 formation energies to 0.02 eV on average (0.7% of their mean size), and 99 levels to under 0.01 eV (0.3% of the gap). In 59 cases from across this kind, a search with three times the starts found an HSE06 state that was over 0.1 eV lower (4% of a typical gap) at 10 of 195 charges, by up to 0.85 eV, though at none in a Mo or W dichalcogenide.", "definitions": "A defect counts as named while its guests stay near their sites and no other atom leaves its own by most of a bond. Other defects of the same atoms, such as swaps, weren't searched in full. Charge transition levels are thermodynamic, between the lowest shapes and spins found at each charge, and include the weakly screened energy of charging a sheet in vacuum. Of the band gaps, only the screened hybrid's and G₀W₀'s have that energy too, so a level just beyond another method's edge (a negative depth) can be inside a free sheet's gap. The screened hybrid's depths can be a few tenths of an eV too large, as its gap is mostly wider than G₀W₀'s and lacks spin–orbit coupling. A substrate or a dielectric would narrow the gap, and make donors and acceptors shallower. A carrier spreads over the cell if its mean weight on the outer half of the atoms is over 60% of that on all. A charge that is only such a carrier isn't counted, and a method that doesn't hold a charge has no value for its levels. A defect that is positive at mid-gap acts as a donor, and one that is negative as an acceptor, while a neutral one may still be a deep trap. There two charges are given where a level lies within 0.1 eV, and a neutral defect's spread carrier counts as given up. The screening length is 2π times the in-plane polarisability. One-electron levels are Kohn–Sham eigenvalues above that method's valence band, aligned by the far atoms with no charge correction. They're among the ten bands on either side of the last filled one, less those that spread over the cell. Without spin or spin–orbit coupling each holds two electrons. HSE06's solid reservoirs have r²SCAN+rVV10's cells, which are scaled to its own minimum unless they hold layers, chains or molecules. In a limit that is rich in one of the host's elements, the monolayer sets the other's, and no further compound is considered. A method in which the monolayer is unstable against its elements has no such limits. Heights count from the bent sheet, and nearest atoms are in Å from the defect's middle, with z along the normal. Moments are Hirshfeld's. A small v is a vacancy.", "notes": ["The functionals differ over magnetic metals, and HSE06 suits them least, so formation energies from metallic Ni are less sure, though the levels don't rest on that. In HSE06, r²SCAN+rVV10 and rev-vdW-DF2 that metal has 0.9, 0.7 and 0.6 μB, and a cohesion of 3.4, 4.8 and 4.9 eV an atom.", "At the charge +2, HSE06 didn't hold a further hole at the defect.", "At the charge -1, r²SCAN+rVV10 didn't hold a further electron at the defect.", "At the charge -2, r²SCAN+rVV10 didn't hold a further electron at the defect."], "host_values": {"lattice_constants_Å": {"HSE06": [3.222], "r²SCAN+rVV10": [3.233], "rev-vdW-DF2": [3.237]}, "bonds_in_HSE06_Å": {"W–S": [2.41]}, "band_gap_eV": {"HSE06": 1.87, "screened hybrid": 2.42, "r²SCAN+rVV10": 1.47, "rev-vdW-DF2": 1.45, "r²SCAN+rVV10 with spin–orbit coupling": 1.43}, "valence_band_from_the_vacuum_eV": {"HSE06": -6.02, "screened hybrid": -6.32, "r²SCAN+rVV10": -5.82, "rev-vdW-DF2": -5.87, "r²SCAN+rVV10 with spin–orbit coupling": -5.79}, "static_screening_length_in_r²SCAN+rVV10_Å": 39.2, "formation_energy_eV_per_formula_unit": {"HSE06": -2.7, "r²SCAN+rVV10": -2.51, "rev-vdW-DF2": -2.45}}, "formation_energy_when_neutral_eV": {"from fcc Ni": {"HSE06": 1.64, "r²SCAN+rVV10": 1.78, "rev-vdW-DF2": 1.63}}, "energy_released_as_the_free_neutral_atom_joins_the_sheet_eV": {"HSE06": 1.73, "r²SCAN+rVV10": 3.07, "rev-vdW-DF2": 3.24}, "charge_with_the_Fermi_level_at_mid_gap": {"HSE06": "0", "screened hybrid": "0", "r²SCAN+rVV10": "0", "rev-vdW-DF2": "0"}, "charges_stable_within_the_gap": {"HSE06": [1, 0], "screened hybrid": [1, 0]}, "charge_transition_levels": [{"transition": "(+1/0)", "from_the_vacuum_eV": {"HSE06": -5.32, "screened hybrid": -5.85, "r²SCAN+rVV10": -5.97, "rev-vdW-DF2": -6.1, "r²SCAN+rVV10 with spin–orbit coupling": -5.96}, "above_the_valence_band_eV": {"HSE06": 0.71, "screened hybrid": 0.47, "r²SCAN+rVV10": -0.16, "rev-vdW-DF2": -0.23, "r²SCAN+rVV10 with spin–orbit coupling": -0.17}, "below_the_conduction_band_eV": {"HSE06": 1.17, "screened hybrid": 1.95, "r²SCAN+rVV10": 1.63, "rev-vdW-DF2": 1.68, "r²SCAN+rVV10 with spin–orbit coupling": 1.6}}], "agreement_of_the_methods": "HSE06, r²SCAN+rVV10 and rev-vdW-DF2 agree on the sign of the formation energy from the elements, and span 0.15 eV, or 8% of the largest. HSE06, screened hybrid, r²SCAN+rVV10 and rev-vdW-DF2 agree on its charge at mid-gap. From the vacuum, the 4 functionals' (+1/0) levels span 0.78 eV, or 42% of HSE06's gap.", "states": [{"charge": 1, "method": "HSE06", "net_spin_μB": 1, "structure": "One Ni lies 1.21 Å beyond the sheet's outer plane of atoms, in line with a site of W along the normal, with 3 S at 2.26 (×2) and 2.28 Å and 1 W at 2.75 Å.", "largest_moments_μB": ["Ni 0.95"], "Bader_charges_e": ["Ni +0.63"], "one_electron_levels_in_the_gap_eV": {"HSE06": [], "r²SCAN+rVV10 with spin–orbit coupling": ["0.27: empty"]}, "charge_correction_eV": 0.85, "nearest_atoms": ["Ni 0.00 0.00 2.78", "S 0.04 1.91 1.57", "S -1.63 -0.99 1.57", "S 1.68 -0.97 1.58", "W 0.02 -0.01 0.02"]}, {"charge": 0, "method": "HSE06", "net_spin_μB": 0, "structure": "One Ni lies 0.95 Å beyond the sheet's outer plane of atoms, in line with a site of W along the normal, with 3 S at 2.13 Å and 1 W at 2.50 Å.", "Bader_charges_e": ["Ni +0.29"], "one_electron_levels_in_the_gap_eV": {"HSE06": ["0.16: filled, 44% on W, 34% on S, 22% on Ni"], "r²SCAN+rVV10 with spin–orbit coupling": ["0.01 (×2): filled", "0.07 (×2): filled", "0.15 (×2): filled"]}, "nearest_atoms": ["Ni 0.00 0.00 2.51", "S 0.00 1.92 1.59", "S -1.66 -0.96 1.59", "S 1.66 -0.96 1.59", "W 0.00 0.00 0.01"], "next_states_found": [{"higher_by_eV": {"HSE06": 0.68}, "net_spin_μB": 2, "structure": "One Ni lies 1.19 Å beyond the sheet's outer plane of atoms, in line with a site of W along the normal, with 3 S at 2.25 (×2) and 2.27 Å and 1 W at 2.74 Å."}]}], "lowest_neutral_shapes_of_the_search": [{"method": "r²SCAN+rVV10, roughly, in the small cell", "above_the_lowest_eV": 0.0, "net_spin_μB": 0, "structure": "One Ni lies 0.93 Å beyond the sheet's outer plane of atoms, in line with a site of W along the normal, with 3 S at 2.11 Å and 1 W at 2.50 Å."}, {"method": "r²SCAN+rVV10, roughly, in the small cell", "above_the_lowest_eV": 0.37, "net_spin_μB": 0, "structure": "One Ni lies 0.48 Å beyond the sheet's outer plane of atoms, in a hollow, with 3 S at 2.06 Å and 3 W at 2.75 Å."}, {"method": "r²SCAN+rVV10, roughly, in the small cell", "above_the_lowest_eV": 1.82, "net_spin_μB": 0, "structure": "One Ni lies 1.91 Å beyond the sheet's outer plane of atoms, in line with a site of S along the normal, with 1 S at 1.93 Å."}], "run_times": ["r²SCAN+rVV10 single point in our DFT code (48 atoms): 14 s on 4 vCPUs (AMD EPYC).", "r²SCAN+rVV10 rough relaxations of the search, up to eight in turn, in our DFT code, 18 runs (49 atoms): 96 to 2,808 s each on 4 vCPUs (AMD EPYC 9755).", "relaxations with a learned potential, and not DFT (49 atoms): 6 s on one shared H100.", "relaxations with the learned potential PET-MAD, and not DFT (49 atoms): 129 s on 16 vCPUs (Intel Xeon).", "r²SCAN+rVV10 single point in our DFT code, 4 runs (108 to 109 atoms): 24 to 185 s each on 16 vCPUs (AMD EPYC, Intel Xeon 6975P-C, Intel Xeon Platinum 8124M).", "r²SCAN+rVV10 relaxation in our DFT code, 10 runs (109 atoms): 66 to 475 s each on 16 vCPUs (AMD EPYC 9755, Intel Xeon 6975P-C, Intel Xeon Platinum 8488C).", "HSE06 single point in our DFT code (108 atoms): 12 s on one H200.", "HSE06 relaxation in our DFT code, 7 runs (109 atoms): 13 to 41 s each on one H100.", "HSE06 search for a lower electronic state in our DFT code, 2 runs (109 atoms): 43 to 60 s each on one H100.", "r²SCAN+rVV10 search for a lower electronic state in our DFT code, 2 runs (109 atoms): 382 to 472 s each on 16 vCPUs (AMD EPYC 9755).", "screened hybrid single point in our DFT code (108 atoms): 218 s on 32 vCPUs (AMD EPYC).", "screened hybrid single point with a search for a lower electronic state in our DFT code, 2 runs (109 atoms): 38 to 123 s each on one H100.", "rev-vdW-DF2 single point in our DFT code (108 atoms): 20 s on 16 vCPUs (AMD EPYC).", "rev-vdW-DF2 relaxation with a search for a lower electronic state in our DFT code, 2 runs (109 atoms): 83 to 179 s each on 16 vCPUs (AMD EPYC 9755, Intel Xeon 6975P-C).", "r²SCAN+rVV10 spin–orbit single point in our DFT code (108 atoms): 127 s on 32 vCPUs (Intel Xeon).", "r²SCAN+rVV10 spin–orbit single point with a search for a lower electronic state in our DFT code, 2 runs (109 atoms): 18 to 42 s each on one H100."]}